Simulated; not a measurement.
{"formula": "Pt3Ga", "space_group": "P4/mbm", "property": "plasma frequency and Fermi velocity", "method": {"name": "r²SCAN", "program": "The DFT code and BoltzTraP2 26.3.1", "known_error": "In our tests on 28 metals, its plasma frequencies missed the measured ones by 13% in the median and were mostly too high, most of all in the magnets Fe and FeSn, at 1.7 and 2.6 times the measured."}, "notes": ["BoltzTraP2 interpolated the bands from 224 irreducible k-points. The sums over the Fermi surface are at 300 K, without spin–orbit coupling. The plasma frequency is Drude's, unscreened. All electrons are taken to have one mean free path λ, which isn't calculated. Correlations that make electrons heavier are left out."], "values": {"plasma_frequency_eV": 3.58, "rms_fermi_velocity_1e5_m_per_s": 3.69, "resistivity_times_mean_free_path_1e-16_ohm_m2": 15.3, "lowest_plasma_frequency_eV": 3.2, "highest_plasma_frequency_eV": 3.76, "resistivity_times_mean_free_path_along_best_axis_1e-16_ohm_m2": 14.0, "resistivity_times_mean_free_path_along_worst_axis_1e-16_ohm_m2": 18.6}, "structure": {"cell": {"a": 5.499, "c": 7.918}, "sites": [["Pt", "4e", 0, 0, 0.246], ["Pt", "4g", 0.1902, 0.6902, 0], ["Pt", "4h", 0.2717, 0.7717, 0.5], ["Ga", "4f", 0, 0.5, 0.2621]], "relaxed_in": "r²SCAN", "starting_structure": "a measured one from the Crystallography Open Database"}, "ground_state": {"method": "r²SCAN", "program": "dft", "energy_above_hull_meV_per_atom": 0, "magnetic_order": "none"}, "notes_on_the_results": {"notes": ["The plasma frequency is 3.76 eV in the ab plane and 3.20 along c, with a root mean square of 3.58. On their own k-mesh, these sums have 0.54 states per eV and atom at the Fermi level.", "The resistivity times λ is 14.0 × 10⁻¹⁶ Ω m² in the ab plane and 18.6 along c, with a harmonic mean of 15.3."]}, "run_times": {"this_property": ["r²SCAN single point with band energies, 5 runs (16 atoms, 245 k-points): from 10 s (bands at 40 k-points) to 32 s (bands at 320 k-points) on 16 vCPUs (AMD EPYC), summing to 1.7 min.", "BoltzTraP2, band interpolation and Boltzmann transport, 3 runs (16 atoms): from 3 s (7 bands, 40 irreducible k-points) to 4 s (8 bands, 224 irreducible k-points) on 4 vCPUs (AMD EPYC), summing to 10 s.", "Together these used 28 vCPU-minutes."]}}